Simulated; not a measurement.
{"formula": "GaAl2Sb3", "space_group": "Cc", "property": "point defect", "of": {"defect": "O on Sb's site", "site": ["Sb", "4a", 0.1244, 0.2489, 0.8752]}, "method": {"name": "r²SCAN+rVV10 supercell at one k-point, searched from several starting structures in PBEsol, corrected for its size, and set against HSE06's band edges", "program": "VASP 6.6.1, with our DFT code for the band edges and the permittivity, and pydefect 0.10.1 for the correction", "known_error": "Twenty donors' levels were 0.15 eV from measured ones on average, but the seven deeper than 0.1 eV were 0.4 off and the worst 1.4; formation energies were 0.5 eV off for Schottky and Frenkel pairs, nearly all in halides, and a like calculation of neutral oxygen vacancies was 0.8 eV off."}, "notes": ["Charges from +1 to −3 were calculated, in a supercell of 48 atoms whose images lie 11.5 Å apart. There, at one mean-value k-point, away from Γ, VASP relaxed 21 defect structures with PBEsol, and then, with r²SCAN+rVV10, the best at each charge that the defect held. A relaxation stops, often at its first step in the second functional, once it is predicted to gain under 4 meV more in the first or 8 meV in the second, and that gain is counted. One that runs out of steps may have up to 50 meV left. The size correction (after Kumagai and Oba) uses a static permittivity of 12.7 to 12.8 by axis. Of three sites it is on the one that is lowest at a charge of +1, by 0.11 and 0.19 eV in PBEsol. Its other charges were started only there, and on another site its levels may differ.", "O₂ is taken as no richer than at 1000 K and 1 bar, and all else is at 0 K.", "The remaining notes are on the crystal's structure and ground state.", "The gap in r²SCAN+rVV10 is typically 20 to 30% too narrow, by our tests.", "With spin–orbit coupling a gap in r²SCAN+rVV10 is usually too narrow, so it needn't be nearer the real one than the gap without."], "caution": "Some of these results are doubtful; see the notes after them.", "values": {"host_band_gap_eV": 1.58, "stable_charges": [1, -1, -3], "further_charges_may_be_stable": true, "transition_levels": [{"charges": "+1/-1", "above_valence_band_eV": 0.51, "below_conduction_band_eV": 1.08}, {"charges": "-1/-3", "above_valence_band_eV": 1.3, "below_conduction_band_eV": 0.29}], "formation_energy_with_fermi_level_at_valence_band_top_eV": {"+1": 2.73, "0": 3.33, "-1": 3.75, "-2": 5.16, "-3": 6.34}, "formation_energy_with_fermi_level_in_mid_gap_eV": 2.95, "growth_for_these_energies": {"favours_the_defect": "most", "chemical_potentials_from_elements_at_0_K_eV": {"O": -5.57, "Sb": -0.41}, "in_equilibrium_with": ["elemental Ga", "solid Al₂O₃ from the Materials Project"]}, "capture_of_a_carrier": {"charge_before": 1, "captures": "electron", "zero_phonon_line_eV": 0.99, "relaxation_energy_eV": 0.37, "mean_phonon_energy_meV": 15, "huang_rhys_factor": 25.1, "classical_barrier_to_nonradiative_capture_eV": 0.25, "emission_peak_if_radiative_eV": 0.62, "emission_width_at_300_K_eV": 0.33}}, "structure": {"cell": {"a": 7.518, "b": 13.024, "c": 7.519, "beta": 109.38}, "sites": [["Ga", "4a", 0, 0.0828, 0], ["Al", "4a", -0.0003, 0.2496, 0.5], ["Al", "4a", 0.0005, 0.4165, 1.0003], ["Sb", "4a", 0.1244, 0.0826, 0.3736], ["Sb", "4a", 0.1244, 0.2489, 0.8752], ["Sb", "4a", 0.1266, 0.4166, 0.3756]], "relaxed_in": "r²SCAN+rVV10", "starting_structure": "a calculated one from the Alexandria database"}, "ground_state": {"method": "r²SCAN+rVV10", "program": "our DFT code", "energy_above_hull_meV_per_atom": 3, "magnetic_order": "none"}, "notes_on_the_results": {"notes": ["Aligned by the mean electrostatic potential, HSE06's valence-band top lies 0.18 eV below r²SCAN+rVV10's, and its conduction-band bottom 0.15 eV above r²SCAN+rVV10's, whose gap is 1.25 eV with the supercell's settings. These values leave out spin–orbit coupling, which narrows the ground state's gap by 0.21 eV. Unless it is said below, a deep level stays put while those edges move, so its depth changes by that edge's shift.", "The level (+1/−1) takes more than one electron at once, but there the charge 0 lies 0.09 eV higher, so near that a negative U isn't shown. The level (−1/−3) takes more than one electron at once (negative U), and there the charge −2 lies 0.11 eV higher.", "At a charge of +1, it has 3 Al at 1.92 Å, where Sb had 1 Ga at 2.65 Å and 3 Al at 2.66 Å (of which 1 Ga is now 3.92 Å away), and lies 0.7 Å off the site. At a charge of −1, it has 3 Al at 1.86 to 1.94 Å, where Sb had 1 Ga at 2.65 Å and 3 Al at 2.66 Å (of which 1 Ga is now 3.18 Å away), and lies 0.9 Å off the site, and one Al atom has moved 1.2 Å towards the defect's site. At a charge of −3, it has 2 Al at 1.70 Å, where Sb had 1 Ga at 2.65 Å and 3 Al at 2.66 Å (of which 1 Ga is now 3.27 Å away and 1 Al is now 3.47 Å away), and lies 1.3 Å off the site, and one Al atom has moved 2.0 Å towards the defect's site.", "These energies put the crystal 3 meV per atom above its competing phases of other formulas, which is within the functional's error, so it is taken as level with them, which narrows the chemical potentials' range or fixes them.", "At a charge of +1 the defect can capture an electron from the conduction-band bottom, which frees 0.99 eV. The atoms then move, by 6.1 amu^½ Å in mass-weighted distance, and give 0.37 eV to phonons, so the emission peaks at 0.62 eV. By the forces that set off that motion, the phonons' mean energy is 15 meV, and so the Huang–Rhys factor is 25. That makes the band 0.18 eV wide at half its height in the cold, and 0.33 eV at 300 K. The two states' parabolas cross 0.25 eV up, which is the classical barrier to capture without light. Any error in HSE06's gap passes into these energies. This capture is at the level (+1/0), 0.60 eV above the valence-band top and 0.99 eV below the conduction-band bottom. That isn't among the levels above, since the state at a charge of 0 misses being stable by 0.09 eV where it comes nearest. In that state, with one unpaired electron and 43% of the atoms' spin on one Ga, it has 3 Al at 1.90 Å, where Sb had 1 Ga at 2.65 Å and 3 Al at 2.66 Å (of which 1 Ga is now 3.33 Å away), and lies 0.7 Å off the site. Stiff modes rule the phonons' mean energy, so the Huang–Rhys factor is a lower bound. In our tests in GaN, this method's emission peaks were 0.15 to 0.9 eV too low.", "That near the conduction-band bottom, and at so high a charge, (−1/−3) may not lie in the gap at all, given the error of the correction for the cell's size.", "The size correction reaches 1.7 eV, so the energy at a charge of −3 is less sure. Only the nearest neighbours are listed, so longer bonds may be left out."]}, "run_times": {"this_property": ["Our DFT code, r²SCAN single point, 2 runs (12 atoms): 10 s (3×3×3 k-mesh) and 43 s (5×5×5 k-mesh) on 4 vCPUs.", "Our DFT code, r²SCAN single point with band energies (12 atoms, 3×3×3 k-mesh, bands at 76 k-points): 12 s on 16 vCPUs (Intel Xeon).", "Our DFT code, r²SCAN single point with band energies, 4 runs (12 atoms): from 11 s (3×3×3 k-mesh, bands at 9 k-points) to 20 s (4×4×4 k-mesh, bands at 4 k-points) on 4 vCPUs (AMD EPYC), summing to 67 s.", "Our DFT code, HSE06 single point with band energies (12 atoms, 36 k-points, bands at 2 k-points): 2.2 min on 16 vCPUs (AMD EPYC).", "Our DFT code, r²SCAN DFPT Γ-point phonons, permittivity and Born charges with their ground state (12 atoms, 4×4×4 k-mesh, 6×6×6 k-mesh for the density and further k-points of its own for the field's response): 4.3 min on 16 vCPUs (AMD EPYC).", "pydefect, finite-size charge corrections, 23 runs: 2 to 3 s each on 4 vCPUs, summing to 61 s.", "Its runs, timed or not, include those on the perfect crystal, and any on an element, but not those behind its hull of competing phases."]}}